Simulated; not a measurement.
{"formula": "Cd4As2Br3", "space_group": "Pa-3", "property": "the gap and the moments in a hybrid functional", "method": {"name": "a hybrid functional, starting from the crystal as relaxed in r²SCAN+rVV10", "program": "dft", "settings": {"hybrid": "r2SCAN0"}, "run_in": "r²SCAN0", "as_run": ["The DFT code calculated the crystal as relaxed in r²SCAN+rVV10, with no atom moved, in r²SCAN0, which has 25% exact exchange at every range, with the rest of exchange and correlation from r²SCAN."], "in_general": "Bands and any moments are made self-consistent in the hybrid from the ground state's magnetic order, with atoms held and without spin–orbit coupling. The less a crystal screens, the more exact exchange it needs. In our tests against 125 nonmagnetic solids' measured gaps, HSE06 was mostly nearer where PBE0 gave under 5 eV, which averaged 0.5 too wide. PBE0 was nearer above. Beyond 6.5 eV both fell short. The DFT code gives the levels and the moments, and our own scripts find the band edges among them."}, "notes": ["The DFT code calculated the crystal as relaxed in r²SCAN+rVV10, with no atom moved, in r²SCAN0, which has 25% exact exchange at every range, with the rest of exchange and correlation from r²SCAN."], "values": {"band_gap_by_r²SCAN0_in_eV": 2.76}, "structure": {"cell": {"a": 12.62}, "sites": [["Cd", "8c", 0.2186, 0.2186, 0.2186], ["Cd", "24d", 0.0139, 0.7485, 0.4742], ["As", "8c", 0.101, 0.101, 0.101], ["As", "8c", 0.4453, 0.4453, 0.4453], ["Br", "24d", 0.0679, 0.7389, 0.6888]], "relaxed_in": "r²SCAN+rVV10", "starting_structure": "a measured one from the Crystallography Open Database"}, "notes_on_the_results": {"notes": ["Band gap (r²SCAN0): 2.76 eV, direct, at Γ. r²SCAN+rVV10's own gap is 1.45 eV, and direct."]}, "run_times": {"this_calculation": ["r²SCAN0 single point (72 atoms, 4 k-points): 91 s on 32 vCPUs (AMD EPYC)."]}}